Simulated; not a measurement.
{"material": "amorphous Ho₂O₃ on monolayer MoS₂", "family": "amorphous insulators on monolayer channels", "design": {"channel": "MoS2", "host": "Ho", "guest": null, "share": 0.3, "nitrogen": 0}, "what": "one periodic stack of partly crystallised Ho₂O₃ and monolayer MoS₂, with two interfaces", "formula": "Ho42Mo12H8O67S24", "method": "A stack is periodic, with one perfect trigonal prismatic sheet of 12 formula units between the two faces of a film of the insulator. The film was melted and quenched alone by the learned potential PET-MAD, with every mass set to 25 u, and four hydrogens on each face, which extra anions balance (two H₂O in an oxide). Restraints kept it within 21 Å, the anions apart, and each hydrogen on an anion near its face. That potential, with D3's dispersion, laid the sheet on the film and set the stack's height. Then r²SCAN+rVV10 relaxed its atoms for up to about eight steps at Γ, and r²SCAN at one other k-point lined up the sheet and the film's middle by the potentials at their atoms. The insulator's edges are medians over 6 cells of the glass alone, which PET-MAD quenched and r²SCAN relaxed. They are from PBE0 with 1/ε∞ of exact exchange, in one snapshot of PET-MAD's zero-point and 300 K vibrations. The sheet is cut from the 2H crystal, as r²SCAN+rVV10 relaxes that. Its edges are the free sheet's in HSE06, each moved as spin–orbit coupling moves r²SCAN's. The code is our DFT code, but for the crystal, the spin–orbit shifts and the glass's ε∞, which are VASP's.", "check_against_measurements": {"summary": "This method failed its check, against 20 barriers for holes by photoemission on MoS₂ and WS₂ of one or more layers. A change of insulator was 1.31 eV off (root mean square), where 0.5 was allowed and predicting no change gives 1.28. The values were 1.0 eV off, and the worst, one each of TiO₂ and ZnO, 2.5 eV. Three changes of channel on silica were 0.95 eV off, against 0.57. Six conduction edges by internal photoemission were from 0.4 eV too low to 1.4 eV too high. These figures are from before hydrogen was tethered to the anions in the melt. The channel's gap, which the barrier for electrons subtracts, is unchecked, as are the density, the permittivity and the bonds.", "properties": {}}, "known_limit": "Where our DFT code holds a lanthanide's 4f shell in the core, it uses pslibrary's PAW files with an added f projector. That projector was set by agreement with VASP, so a repeat in VASP isn't wholly independent.", "caveats": ["The barriers rest on the dipoles of the film's faces, which the potential and the assumed amount of hydrogen set, and the standard errors leave that out. The potential feels no long-range field, and nothing keeps a film unpolarised. So a stack's barriers are for the film's middle, between faces whose own can differ by 2 eV. An insulator that is grown on a sheet may meet it quite differently, and its screening of the sheet's gap isn't included.", "A stack has a gap if r²SCAN gives it over 0.3 eV at its one k-point. The others are averaged in, and the mean is unsound if they are the majority.", "The learned potential treated Ho as Y. DFT has Ho with its 4f shell in the core, so the edges leave out any 4f levels.", "By our own rule, a cell is partly crystallised if its cations' strongest Bragg peak is over half a perfect crystal's. Glassy ones have 0.15 to 0.4 of it, and some lie between.", "The hybrid's gaps of these glasses can miss those of real films by about 2 eV either way. Silica's is 9.9 eV against a measured 8.9 (Afanas'ev and Stesmans, 2000).", "The quick quench leaves defects in some films, such as molecules of water, or silicon with under four anions."], "this_stack": {"electron_barrier_ev": 3.406, "hole_barrier_ev": -0.251, "r2scan_gap_at_one_k_point_ev": 0.678}, "mean_of_all_stacks": {"electron_barrier_ev": 3.129, "hole_barrier_ev": 0.026, "percent_with_a_gap": 100.0}, "partly_crystallised": true, "strongest_bragg_peak_of_the_cations": 0.579, "closest_pair_across_without_hydrogen": {"atoms": "S–O", "angstrom": 3.04}, "hydrogens_on_no_anion": 0, "oxygens_with_two_or_more_hydrogens": 0, "quench_ps": 14.7, "structure_from_learned_potential": {"lattice_angstrom": [[11.0, 0.0, 0.0], [-5.5, 9.526, 0.0], [0.0, 0.0, 23.958]], "sites_fractional": [["Mo", 0.1656, 0.6777, 0.0563], ["S", 0.8301, 0.3441, 0.9926], ["S", 0.8343, 0.3453, 0.1225], ["Mo", 0.3345, 0.0095, 0.056], ["S", 0.9958, 0.6747, 0.9921], ["S", 0.9993, 0.6778, 0.1218], ["Mo", 0.1663, 0.1776, 0.0548], ["S", 0.8306, 0.8426, 0.9916], ["S", 0.8324, 0.8443, 0.1197], ["Mo", 0.332, 0.5102, 0.0557], ["S", 0.9977, 0.1759, 0.9905], ["S", 0.0004, 0.1774, 0.1206], ["Mo", 0.4969, 0.8432, 0.0574], ["S", 0.164, 0.51, 0.9912], ["S", 0.1656, 0.51, 0.1198], ["Mo", 0.4996, 0.3436, 0.0569], ["S", 0.167, 0.0092, 0.9905], ["S", 0.1692, 0.0127, 0.1184], ["Mo", 0.6632, 0.6747, 0.0568], ["S", 0.3343, 0.3444, 0.9907], ["S", 0.3309, 0.3437, 0.1207], ["Mo", 0.8317, 0.0115, 0.0564], ["S", 0.4992, 0.6784, 0.9916], ["S", 0.4959, 0.6755, 0.1214], ["Mo", 0.6656, 0.1786, 0.0585], ["S", 0.3334, 0.8432, 0.9915], ["S", 0.3313, 0.8435, 0.1219], ["Mo", 0.8309, 0.5099, 0.0575], ["S", 0.5007, 0.1768, 0.9925], ["S", 0.4978, 0.1768, 0.1223], ["Mo", 0.9997, 0.843, 0.0558], ["S", 0.6658, 0.5102, 0.9919], ["S", 0.6649, 0.5104, 0.1224], ["Mo", 0.9976, 0.3429, 0.0559], ["S", 0.6631, 0.0126, 0.9942], ["S", 0.6656, 0.0101, 0.1224], ["O", 0.4741, 0.4408, 0.4818], ["Ho", 0.5241, 0.9382, 0.4759], ["Ho", 0.1601, 0.9365, 0.4638], ["Ho", 0.5438, 0.0218, 0.6035], ["O", 0.6444, 0.4605, 0.7045], ["Ho", 0.8179, 0.7991, 0.2417], ["O", 0.8431, 0.9136, 0.3163], ["O", 0.1458, 0.9489, 0.6918], ["Ho", 0.6913, 0.4803, 0.7991], ["O", 0.891, 0.6002, 0.6425], ["O", 0.452, 0.7655, 0.3193], ["O", 0.5351, 0.3385, 0.3795], ["O", 0.7282, 0.2657, 0.7681], ["Ho", 0.5039, 0.6222, 0.5342], ["Ho", 0.9845, 0.3992, 0.7879], ["O", 0.5716, 0.7705, 0.4588], ["Ho", 0.6463, 0.0149, 0.7303], ["O", 0.9255, 0.5706, 0.7786], ["O", 0.687, 0.311, 0.4711], ["O", 0.0556, 0.9451, 0.2334], ["O", 0.989, 0.278, 0.5719], ["O", 0.1243, 0.3213, 0.4356], ["Ho", 0.0823, 0.6719, 0.7054], ["O", 0.0549, 0.9926, 0.8299], ["Ho", 0.2258, 0.6858, 0.5508], ["Ho", 0.4392, 0.3679, 0.6623], ["Ho", 0.3287, 0.7518, 0.8155], ["Ho", 0.6926, 0.5208, 0.4451], ["Ho", 0.1308, 0.0125, 0.6088], ["O", 0.1323, 0.8453, 0.5528], ["O", 0.4108, 0.4695, 0.3251], ["O", 0.3166, 0.2351, 0.5879], ["O", 0.8212, 0.0238, 0.7792], ["Ho", 0.3316, 0.3357, 0.4001], ["O", 0.4878, 0.9998, 0.8051], ["Ho", 0.8177, 0.9147, 0.4866], ["Ho", 0.9406, 0.4799, 0.2987], ["Ho", 0.3834, 0.5897, 0.2667], ["O", 0.6887, 0.3293, 0.2823], ["O", 0.9586, 0.7017, 0.4519], ["Ho", 0.6437, 0.8257, 0.3681], ["Ho", 0.6721, 0.2388, 0.3806], ["Ho", 0.953, 0.1144, 0.8562], ["O", 0.341, 0.2397, 0.7391], ["O", 0.448, 0.9832, 0.6838], ["O", 0.4273, 0.0322, 0.5287], ["O", 0.6983, 0.6586, 0.3776], ["O", 0.2674, 0.5011, 0.5537], ["Ho", 0.9341, 0.7648, 0.3653], ["O", 0.5404, 0.5509, 0.7936], ["Ho", 0.4371, 0.7011, 0.6684], ["Ho", 0.216, 0.0575, 0.2967], ["O", 0.547, 0.5928, 0.6234], ["Ho", 0.6243, 0.4961, 0.3098], ["O", 0.7602, 0.0247, 0.4185], ["O", 0.5124, 0.7813, 0.7565], ["O", 0.2959, 0.5463, 0.8579], ["O", 0.1054, 0.642, 0.3483], ["Ho", 0.7644, 0.3632, 0.6767], ["Ho", 0.6653, 0.1612, 0.8515], ["O", 0.2157, 0.6488, 0.6411], ["Ho", 0.4662, 0.2432, 0.5217], ["O", 0.8949, 0.8533, 0.6104], ["O", 0.8591, 0.648, 0.2807], ["O", 0.088, 0.26, 0.79], ["O", 0.7164, 0.0498, 0.5364], ["Ho", 0.1224, 0.3967, 0.6434], ["O", 0.7138, 0.9463, 0.8765], ["O", 0.7889, 0.6707, 0.8538], ["O", 0.8293, 0.4932, 0.3786], ["Ho", 0.1631, 0.2775, 0.5199], ["O", 0.1372, 0.4957, 0.2515], ["O", 0.2011, 0.5753, 0.7613], ["Ho", 0.3156, 0.8358, 0.3574], ["Ho", 0.7551, 0.6956, 0.6696], ["O", 0.6354, 0.289, 0.5918], ["Ho", 0.0074, 0.7714, 0.8314], ["Ho", 0.9154, 0.6823, 0.5561], ["O", 0.7461, 0.1575, 0.6513], ["O", 0.6013, 0.317, 0.8681], ["O", 0.8529, 0.8005, 0.7463], ["O", 0.2741, 0.1632, 0.4677], ["O", 0.3666, 0.987, 0.2773], ["O", 0.4526, 0.7978, 0.566], ["O", 0.8887, 0.2704, 0.8647], ["Ho", 0.6913, 0.7774, 0.8082], ["Ho", 0.9705, 0.1485, 0.3767], ["Ho", 0.0275, 0.0404, 0.7407], ["O", 0.1566, 0.7237, 0.8797], ["Ho", 0.3398, 0.0364, 0.7463], ["Ho", 0.3128, 0.4293, 0.7799], ["O", 0.5992, 0.6417, 0.2469], ["O", 0.5007, 0.0171, 0.396], ["O", 0.6592, 0.8851, 0.6576], ["Ho", 0.8571, 0.05, 0.6111], ["O", 0.9789, 0.4221, 0.6946], ["O", 0.0089, 0.0522, 0.5364], ["O", 0.0504, 0.1506, 0.6599], ["O", 0.9694, 0.9474, 0.4243], ["O", 0.1966, 0.8238, 0.7756], ["O", 0.3214, 0.4666, 0.6886], ["O", 0.7353, 0.6803, 0.5147], ["O", 0.892, 0.2925, 0.3497], ["O", 0.2549, 0.761, 0.4536], ["Ho", 0.034, 0.556, 0.4316], ["O", 0.9832, 0.5223, 0.5256], ["O", 0.1703, 0.9222, 0.3658], ["Ho", 0.8118, 0.2954, 0.541], ["O", 0.1732, 0.196, 0.3384], ["H", 0.108, 0.4366, 0.2188], ["H", 0.0952, 0.9241, 0.2014], ["H", 0.6505, 0.2642, 0.2517], ["H", 0.4227, 0.9786, 0.2488], ["H", 0.6873, 0.912, 0.914], ["H", 0.3094, 0.5263, 0.8954], ["H", 0.1346, 0.656, 0.9088], ["H", 0.5737, 0.3448, 0.9014]]}, "structure_after_r2scan": {"lattice_angstrom": [[11.0, 0.0, 0.0], [-5.5, 9.526, 0.0], [0.0, 0.0, 23.958]], "sites_fractional": [["Mo", 0.1766, 0.7324, 0.0509], ["S", 0.8425, 0.3992, 0.9857], ["S", 0.8447, 0.4007, 0.117], ["Mo", 0.3432, 0.0655, 0.052], ["S", 0.0089, 0.7332, 0.9861], ["S", 0.0101, 0.7316, 0.1162], ["Mo", 0.1767, 0.2326, 0.0518], ["S", 0.8444, 0.8994, 0.9864], ["S", 0.843, 0.8981, 0.1172], ["Mo", 0.3429, 0.5656, 0.0514], ["S", 0.0099, 0.2313, 0.986], ["S", 0.0101, 0.2335, 0.1167], ["Mo", 0.5097, 0.8995, 0.0519], ["S", 0.1764, 0.5651, 0.9859], ["S", 0.1762, 0.5661, 0.116], ["Mo", 0.5108, 0.4005, 0.0525], ["S", 0.1773, 0.066, 0.9863], ["S", 0.1777, 0.067, 0.1167], ["Mo", 0.6767, 0.7316, 0.0515], ["S", 0.3441, 0.3989, 0.9865], ["S", 0.3428, 0.3999, 0.1173], ["Mo", 0.8432, 0.066, 0.0519], ["S", 0.5101, 0.7325, 0.9865], ["S", 0.5094, 0.7319, 0.1168], ["Mo", 0.6773, 0.234, 0.0524], ["S", 0.3437, 0.8997, 0.986], ["S", 0.3423, 0.8979, 0.117], ["Mo", 0.8426, 0.5659, 0.0512], ["S", 0.5098, 0.2328, 0.9877], ["S", 0.5099, 0.2327, 0.1177], ["Mo", 0.0107, 0.8997, 0.0518], ["S", 0.6762, 0.5655, 0.9857], ["S", 0.6784, 0.5669, 0.1173], ["Mo", 0.0096, 0.3992, 0.051], ["S", 0.6764, 0.0682, 0.9872], ["S", 0.6765, 0.0662, 0.1172], ["O", 0.4696, 0.4164, 0.4848], ["Ho", 0.5376, 0.9284, 0.4784], ["Ho", 0.1541, 0.9128, 0.466], ["Ho", 0.5513, 0.0051, 0.6042], ["O", 0.6271, 0.4312, 0.7037], ["Ho", 0.8134, 0.7739, 0.2451], ["O", 0.8439, 0.8837, 0.3197], ["O", 0.1375, 0.9466, 0.6939], ["Ho", 0.6876, 0.4805, 0.7947], ["O", 0.8822, 0.5797, 0.6443], ["O", 0.4535, 0.7453, 0.3268], ["O", 0.5426, 0.3225, 0.3841], ["O", 0.7228, 0.2421, 0.7652], ["Ho", 0.5, 0.6005, 0.535], ["Ho", 0.965, 0.3769, 0.7875], ["O", 0.5695, 0.751, 0.4623], ["Ho", 0.6411, 0.0012, 0.7286], ["O", 0.9154, 0.5504, 0.7802], ["O", 0.6932, 0.2937, 0.4719], ["O", 0.0508, 0.914, 0.2288], ["O", 0.9908, 0.2599, 0.5705], ["O", 0.1294, 0.2917, 0.4385], ["Ho", 0.0704, 0.6446, 0.706], ["O", 0.0411, 0.9782, 0.827], ["Ho", 0.2283, 0.6776, 0.5527], ["Ho", 0.4207, 0.351, 0.6661], ["Ho", 0.3221, 0.7503, 0.8141], ["Ho", 0.6888, 0.4976, 0.449], ["Ho", 0.126, 0.9938, 0.6091], ["O", 0.1291, 0.8274, 0.5553], ["O", 0.4082, 0.4398, 0.3288], ["O", 0.3168, 0.2158, 0.5903], ["O", 0.8183, 0.0062, 0.775], ["Ho", 0.3315, 0.3039, 0.4037], ["O", 0.4745, 0.9852, 0.8028], ["Ho", 0.8188, 0.8935, 0.4921], ["Ho", 0.9473, 0.4569, 0.306], ["Ho", 0.3791, 0.5677, 0.2763], ["O", 0.6934, 0.3137, 0.2878], ["O", 0.9504, 0.6821, 0.4574], ["Ho", 0.6438, 0.8056, 0.3738], ["Ho", 0.674, 0.22, 0.3841], ["Ho", 0.9282, 0.0875, 0.8516], ["O", 0.3096, 0.2176, 0.7414], ["O", 0.459, 0.0051, 0.6824], ["O", 0.4331, 0.0131, 0.5308], ["O", 0.6896, 0.6333, 0.3821], ["O", 0.2651, 0.485, 0.5575], ["Ho", 0.9211, 0.7425, 0.3703], ["O", 0.5251, 0.533, 0.7956], ["Ho", 0.4347, 0.685, 0.6644], ["Ho", 0.196, 0.0158, 0.2992], ["O", 0.5384, 0.5729, 0.6255], ["Ho", 0.623, 0.4749, 0.3143], ["O", 0.7626, 0.0017, 0.4235], ["O", 0.497, 0.7657, 0.7528], ["O", 0.3367, 0.5808, 0.8629], ["O", 0.123, 0.6035, 0.3533], ["Ho", 0.7549, 0.342, 0.6751], ["Ho", 0.6494, 0.1504, 0.8468], ["O", 0.2133, 0.6385, 0.6431], ["Ho", 0.466, 0.221, 0.5261], ["O", 0.89, 0.8369, 0.6112], ["O", 0.8568, 0.6302, 0.2845], ["O", 0.0851, 0.2564, 0.7962], ["O", 0.7223, 0.0338, 0.538], ["Ho", 0.118, 0.3875, 0.6406], ["O", 0.6871, 0.9325, 0.8721], ["O", 0.7786, 0.6646, 0.8576], ["O", 0.8387, 0.4853, 0.3809], ["Ho", 0.1683, 0.2599, 0.5235], ["O", 0.1391, 0.4692, 0.2517], ["O", 0.1827, 0.5547, 0.77], ["Ho", 0.3136, 0.8124, 0.3644], ["Ho", 0.7479, 0.6706, 0.6679], ["O", 0.6429, 0.2721, 0.5903], ["Ho", 0.9918, 0.7606, 0.825], ["Ho", 0.9136, 0.662, 0.558], ["O", 0.7535, 0.146, 0.651], ["O", 0.5886, 0.3072, 0.8602], ["O", 0.8126, 0.7337, 0.7508], ["O", 0.2769, 0.1377, 0.4706], ["O", 0.357, 0.9613, 0.2844], ["O", 0.4523, 0.7784, 0.5676], ["O", 0.8694, 0.2491, 0.865], ["Ho", 0.6722, 0.7574, 0.8065], ["Ho", 0.974, 0.1287, 0.3834], ["Ho", 0.0709, 0.079, 0.7414], ["O", 0.1496, 0.728, 0.8775], ["Ho", 0.3319, 0.0227, 0.744], ["Ho", 0.3014, 0.4391, 0.783], ["O", 0.5923, 0.6205, 0.2502], ["O", 0.5078, 0.9976, 0.3977], ["O", 0.6481, 0.8771, 0.6553], ["Ho", 0.8601, 0.0382, 0.6131], ["O", 0.9732, 0.4076, 0.6944], ["O", 0.0112, 0.0365, 0.5386], ["O", 0.0578, 0.1519, 0.6586], ["O", 0.9654, 0.925, 0.428], ["O", 0.1865, 0.8089, 0.7704], ["O", 0.3098, 0.4562, 0.6915], ["O", 0.7296, 0.6566, 0.5186], ["O", 0.8911, 0.269, 0.3544], ["O", 0.2447, 0.7482, 0.4569], ["Ho", 0.032, 0.5449, 0.4367], ["O", 0.9867, 0.5079, 0.5299], ["O", 0.1556, 0.8832, 0.3681], ["Ho", 0.8154, 0.2782, 0.5418], ["O", 0.1703, 0.1613, 0.3429], ["H", 0.1091, 0.4007, 0.2221], ["H", 0.0879, 0.8691, 0.2052], ["H", 0.6568, 0.2479, 0.2575], ["H", 0.4455, 0.9809, 0.2692], ["H", 0.6502, 0.894, 0.9084], ["H", 0.4032, 0.5778, 0.8881], ["H", 0.1246, 0.6465, 0.9002], ["H", 0.5224, 0.3181, 0.8826]]}, "definitions": "The barrier for holes is the channel's valence edge less the insulator's, and that for electrons is the insulator's conduction edge less the channel's. By our own rule, the glass's valence edge passes over one filled level for every 20 anions, which in oxides usually puts it 0.2 to 0.7 eV under the highest, and with nitrogen can put it further. Its conduction edge passes over up to as many empty levels that are spread over fewer than ten atoms.", "run_times": ["r²SCAN and HSE06 on the channel in our DFT code, 2 runs (3 to 12 atoms): 8 to 30 s each on 16 vCPUs (AMD EPYC, Intel Xeon).", "melt, quench and vibrations of the glass with PET-MAD, 6 runs (95 atoms): 888 to 1,069 s each on 4 vCPUs (Intel Xeon).", "r²SCAN relaxation of the glass in our DFT code, 6 runs (95 atoms): 86 to 418 s each on 16 vCPUs (AMD EPYC).", "levels of the glass in our DFT code, once with HSE06 and twice with dielectric-dependent PBE0, 6 runs (95 atoms): 182 to 625 s each on 16 vCPUs (AMD EPYC, Intel Xeon).", "melt and quench of the film with PET-MAD, 16 runs (117 atoms): 702 to 1,841 s each on 4 vCPUs (AMD EPYC, Intel Xeon).", "relaxation of the sheet on the film with PET-MAD and D3, 16 runs (153 atoms): 161 to 527 s each on 4 vCPUs (AMD EPYC, Intel Xeon).", "r²SCAN+rVV10 relaxation of the stack in our DFT code, 16 runs (153 atoms): 70 to 202 s each on 16 vCPUs (AMD EPYC, Intel Xeon)."]}